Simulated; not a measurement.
{"formula": "Hg(PF6)I", "space_group": "P1", "property": "effective masses", "method": {"name": "r²SCAN+rVV10 without spin–orbit coupling or phonons, as the bare bands' conductivity masses, averaged over each edge's carriers at 300 K", "program": "The DFT code and BoltzTraP2 26.3.1", "known_error": "We have no test on bands as narrow as its holes', whose masses depend strongly on the functional, and whose real carriers often hop as small polarons, while in our tests the electrons' masses of 12 semiconductors were 8% off HSE06's."}, "notes": ["A carrier's mass is the harmonic mean over directions.", "The distance to the next band is the least at one k-point, among the states within 0.1 eV of the edge.", "Spin–orbit coupling on its heavy atoms can change the masses markedly.", "Values are capped at 50 mₑ. A heavier mass is only rough, and the interpolation's noise can make it far too light.", "Coordinates of k are in the reciprocal axes of the conventional cell.", "The remaining notes are on the crystal's structure and ground state.", "The gap of a halide in r²SCAN+rVV10 is typically 25 to 35% too narrow, by our tests."], "caution": "The crystal's structure or ground state is in some doubt; see the notes after the results.", "structure": {"cell": {"a": 4.76, "b": 5.181, "c": 6.275, "alpha": 92.76, "beta": 89.99, "gamma": 80.29}, "sites": [["Hg", "1a", 0, 0, 0], ["P", "1a", 0.982, 0.5623, 0.3641], ["I", "1a", 0.4863, 0.0781, 0.8111], ["F", "1a", 0.1112, 0.629, 0.5911], ["F", "1a", 0.1672, 0.2702, 0.3533], ["F", "1a", 0.2443, 0.6683, 0.2444], ["F", "1a", 0.7233, 0.4612, 0.4727], ["F", "1a", 0.8015, 0.859, 0.3579], ["F", "1a", 0.856, 0.5023, 0.1257]], "relaxed_in": "r²SCAN+rVV10", "starting_structure": "a calculated one from the Alexandria database"}, "values": {"electron_mass_mₑ": 0.48, "electron_masses_by_direction_mₑ": {"along a": 0.2, "at 9° from c": 1.4, "at 9° from the normal to the ac plane": 2.2}, "electron_mass_within_layers_mₑ": 0.36, "electron_density_of_states_mass_mₑ": 0.8, "effective_density_of_conduction_states_at_300_K_per_cm3": 1.8e+19, "conduction_bottom_at": "Γ", "distance_to_the_next_conduction_band_eV": 4.5, "hole_mass_mₑ": 4.4, "hole_masses_by_direction_mₑ": {"at 15° from [110]": 2.2, "at 10° from [1−10]": 4.2, "normal to the ab plane": "over 50"}, "hole_mass_within_layers_mₑ": 2.9, "hole_density_of_states_mass_mₑ": 7.2, "effective_density_of_valence_states_at_300_K_per_cm3": 4.9e+20, "valence_top_at": "zone-boundary point k = (0.5, 0, 0)", "distance_to_the_next_valence_band_eV": 0.56}, "ground_state": {"method": "r²SCAN+rVV10", "program": "dft", "energy_above_hull_meV_per_atom": 0, "magnetic_order": "none"}, "notes_on_the_results": {"notes": ["Holes, whose edge lies at the zone-boundary point k = (0.5, 0, 0): 2.22 mₑ at 15° from [110], 4.22 at 10° from [1−10] and 600 normal to the ab plane, with a harmonic mean of 4.35. Within the layers the mass runs from 2.22 mₑ at 15° from [110] to 4.22 at 10° from [1−10], with a harmonic mean of 2.91. Their density-of-states mass, with all bands and valleys, is 7.23 mₑ. At the edge's own wavevector, the next band lies 0.77 eV lower. Among the states within 0.1 eV of the edge, that vertical distance falls to about 0.56 eV.", "The remaining notes are on the crystal's structure and ground state.", "The crystal's relaxation moved far from the starting structure."]}, "run_times": {"this_property": ["r²SCAN+rVV10 single point with band energies, 5 runs (9 atoms, 60 k-points): from 6 s (bands at 181 k-points) to 16 s (bands at 320 k-points) on 16 vCPUs, summing to 57 s.", "BoltzTraP2, band interpolation and Boltzmann transport (9 atoms, 2 bands, 707 irreducible k-points): 16 s on 4 vCPUs (Intel Xeon).", "Together these used 16 vCPU-minutes."]}}